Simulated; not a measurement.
{"formula": "CsKBa2I6", "space_group": "R3", "property": "orbital make-up of the electronic states", "method": {"name": "r²SCAN+rVV10, with Löwdin's projections of the states", "program": "our DFT code", "known_error": "In our tests on 61 crystals, our DFT code and VASP agreed within 0.05 eV on a centre and 1 point on a share nine times in ten, but another choice of orbitals often changes a share by 10 to 60% of itself, and typically moves a centre by 0.1 eV, or by 0.3 for an early metal's d and 0.7 for a metal's p."}, "notes": ["Our DFT code projects the states on free atoms' orbitals, made orthogonal by Löwdin's method, and our own script averages over energy, so counts and shares are approximate.", "A shell's centre is the mean energy of the middle 80% of its filled states, over all its element's atoms, and its marks are the means around their 10% and 90% points. Its count includes its share of the bonds, so a formally empty shell has one too.", "Energies are from the valence-band top, and states are counted down to −17 eV. A shell may have gaps between its marks, so its centre is a mean and needn't be a level. Weight in a distant band can pull a mark far out, and the centre too.", "The shares of the highest filled and the lowest empty state are means over any states that are degenerate with them. Those within 0.3 eV can differ, since a flatter band nearby can outweigh that state.", "The empty d shell of Ba is projected on for the shares, and not for the counts.", "The empty d shell of Cs isn't projected on, so the other atoms' shares take in part of that weight.", "The d shell of Ba is wide enough to take in part of the neighbours' states, so its weight in the filled states can be too high.", "These states are calculated without spin–orbit coupling, which would split Ba 5p, Cs 5p and I 5p.", "The remaining notes are on the crystal's structure and ground state.", "The gap of a halide in r²SCAN+rVV10 is typically 25 to 35% too narrow, by our tests.", "With spin–orbit coupling a gap in r²SCAN+rVV10 is usually too narrow, so it needn't be nearer the real one than the gap without."], "caution": "Some of these results are doubtful; see the notes after them.", "structure": {"cell": {"a": 9.048, "c": 22.68}, "sites": [["Cs", "3a", 0, 0, 0], ["K", "3a", 0, 0, 0.483], ["Ba", "3a", 0, 0, 0.2734], ["Ba", "3a", 0, 0, 0.7814], ["I", "9b", 0.0237, 0.3729, 0.5408], ["I", "9b", 0.0241, 0.6107, 0.0401]], "relaxed_in": "r²SCAN+rVV10", "starting_structure": "a calculated one from the Alexandria database"}, "values": {"filled_shells": {"Cs 5p": {"electrons_per_atom": 6.0, "centre_eV": -6.9, "lower_mark_eV": -6.9, "upper_mark_eV": -6.9}, "K 3p": {"electrons_per_atom": 6.0, "centre_eV": -12.37, "lower_mark_eV": -12.4, "upper_mark_eV": -12.3}, "Ba 5p": {"electrons_per_atom": 6.0, "centre_eV": -11.86, "lower_mark_eV": -12.1, "upper_mark_eV": -10.8}, "I 5p": {"electrons_per_atom": 5.8, "centre_eV": -0.64, "lower_mark_eV": -1.3, "upper_mark_eV": -0.1}}, "shares_within_0.3_eV_of_the_valence_band_top_percent": {"I 5p": 97, "Ba 5d": 1, "the rest": 2}, "shares_within_0.3_eV_of_the_conduction_band_bottom_percent": {"Ba 5d": 38, "I 5p": 2, "the rest": 60}, "shares_of_the_highest_filled_state_percent": {"I 5p": 98, "the rest": 1}, "shares_of_the_lowest_empty_state_percent": {"Ba 5d": 11, "I 5p": 1, "the rest": 88}}, "ground_state": {"method": "r²SCAN+rVV10", "program": "our DFT code", "energy_above_hull_meV_per_atom": 91, "magnetic_order": "none"}, "notes_on_the_results": {"notes": ["The highest energy at which Cs 5p holds most of the states is −6.86 eV, and the next band begins 5.20 eV above that. The highest energy at which K 3p holds most of the states is −12.31 eV, and the next band begins 0.20 eV above that. The highest energy at which Ba 5p holds most of the states is −11.76 eV, and the next band begins 0.80 eV above that.", "The rest of the states lies in shells that aren't named, such as most elements' outer s, or in no orbital, as between the atoms. At the conduction-band bottom it is so large that the named shells are a poor description. Most metals' empty p shells aren't projected on, so their neighbours' counts and shares take in part of that weight."]}, "run_times": {"this_property": ["Our DFT code, r²SCAN+rVV10 single point with density of states, 2 runs (10 atoms, 4×4×4 k-mesh, 8×8×8 k-mesh for the density of states): 76 s to 1.8 min each on 16 vCPUs (Intel Xeon).", "Of these, the runs added for the analysis of the shells (methods run: r²SCAN+rVV10) used 29 vCPU-minutes.", "Of these, the runs added for the analysis of the band edges (methods run: r²SCAN+rVV10) used 20 vCPU-minutes.", "A calculation may also rest on runs that weren't added for it."]}}